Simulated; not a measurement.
{"formula": "BaZnOTe", "space_group": "P6_3mc", "property": "Pockels effect", "method": {"name": "r²SCAN perturbation theory for χ⁽²⁾, the Raman tensors and the Born charges, and r²SCAN+rVV10 finite displacements for the vibrations at Γ, in a clamped cell at 0 K and at low optical frequency", "program": "The DFT code, with our own scripts for combining those by Veithen, Gonze and Ghosez's formula", "known_error": "In our tests on ten bulk crystals with gaps over 1.5 eV in r²SCAN, a main entry was typically 16% from the measured one and 0.6 to 1.3 times it, but three or four times off against films of AlN and GaN, and other entries were rougher."}, "notes": ["r is in Voigt's notation, with x along a and z along c. Symmetry gives the entries that aren't listed, and all change sign in the inverted crystal.", "Each largest value is over all polarisations of the light and directions of the field. The field's sense, which isn't given, is the one that makes r positive, and its parts' signs follow that.", "A field E changes the refractive index n by −n³rE/2.", "r²SCAN can make the gap of an oxide of Zn far too narrow and the electrons' response too large, as in our tests it made ZnO's d₃₃ three times what Zu et al. (arXiv:2304.14532) measured.", "The values leave out spin–orbit coupling.", "The remaining notes are on the crystal's structure and ground state.", "The gap of an oxide of Zn, Cd, In or tetravalent Sn in r²SCAN+rVV10 is often half the real one.", "With spin–orbit coupling a gap in r²SCAN+rVV10 is usually too narrow, so it needn't be nearer the real one than the gap without."], "values": {"largest_r_pm_per_V": 5.09, "largest_n3r_pm_per_V": 48.4, "largest_n3r_over_the_permittivity_along_the_field_pm_per_V": 5.19, "of_the_largest_r": {"light_polarised": "along c", "field": "along c", "electrons_part_pm_per_V": 2.38, "ions_part_pm_per_V": 2.71, "clamped_permittivity_along_the_field": 9.32, "vibrations_that_give_most": [{"frequency_cm-1": 96, "part_pm_per_V": 2.97, "kinetic_energy": "53% on Ba and 46% on Te"}]}, "r_pm_per_V": {"r33": -5.09, "r13": 0.14, "r51": 0.1}, "electrons_parts_pm_per_V": {"r33": -2.38, "r13": 0.17, "r51": 0.24}, "ions_parts_pm_per_V": {"r33": -2.71, "r13": -0.02, "r51": -0.13}, "refractive_indices_for_light_polarised": {"across c": 2.518, "along c": 2.118}}, "structure": {"cell": {"a": 4.306, "c": 12.624}, "sites": [["Ba", "2b", "1/3", "2/3", 0], ["Zn", "2b", "1/3", "2/3", 0.3008], ["O", "2b", "1/3", "2/3", 0.4503], ["Te", "2a", 0, 0, 0.2207]], "relaxed_in": "r²SCAN+rVV10", "starting_structure": "a calculated one from the Open Quantum Materials Database"}, "ground_state": {"method": "r²SCAN+rVV10", "program": "dft", "energy_above_hull_meV_per_atom": 48, "magnetic_order": "none"}, "notes_on_the_results": {"notes": ["The electrons' response keeps r²SCAN's own gap, which is about 2.4 eV on its k-mesh, though a mesh can miss the band edges. The cell is clamped, as above its acoustic resonances, so the part that a piezoelectric strain adds is left out.", "The product n³r is largest for about the same light and field as r.", "The ratio of n³r to the clamped permittivity along the field is largest for about the same light and field as r.", "The remaining notes are on the crystal's structure and ground state.", "The crystal's relaxation began in space group Cmc2_1 with 8 atoms in the primitive cell, and ended within 0.03 Å of the higher symmetry of space group P6_3mc.", "Another structure of this formula, one from Alexandria in space group P6_3mc too but with its atoms arranged differently, lies 14 meV per atom below the crystal."]}, "run_times": {"this_property": ["r²SCAN DFPT Raman tensors and χ⁽²⁾ with their ground state (8 atoms, 72 k-points, 400-point k-mesh for the density and further k-points of its own for the field's response): 5.5 min on 16 vCPUs (Intel Xeon).", "r²SCAN+rVV10 finite-difference Γ-point phonons with their ground state (8 atoms, 96 k-points): 52 s on 16 vCPUs (Intel Xeon).", "r²SCAN DFPT permittivity and Born charges with their ground state (8 atoms, 96 k-points, 400-point k-mesh for the density and further k-points of its own for the field's response): 63 s on 16 vCPUs (Intel Xeon).", "Together these used 2.0 vCPU-hours."]}}